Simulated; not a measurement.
{"formula": "Mn3PdPt12", "space_group": "P4/mmm", "property": "magnetic moments under pressure", "method": {"name": "r²SCAN, from cells of slightly less and more volume with the shape and atoms relaxed, at 0 K", "program": "dft", "known_error": "In our tests of r²SCAN on three strongly magnetic metals, the net moment's fall with pressure was within 12% of the measured one in two of them, but three times too small in YFe₂, and in 29 crystals whose d ln m/d ln V was 1 or more, another meta-GGA found no magnetic order in half, and typically differed by a factor of two in the rest."}, "notes": ["The values leave out spin–orbit coupling.", "The remaining notes are on the crystal's structure and ground state.", "r²SCAN can give a metal moments that are too large, or that the real one lacks, and can choose the wrong order."], "values": {"log_moment_slope_with_log_volume": 0.47, "hydrostatic_bulk_modulus_GPa": 231}, "structure": {"cell": {"a": 3.91, "c": 15.707}, "sites": [["Mn", "1a", 0, 0, 0], ["Mn", "2g", 0, 0, 0.2491], ["Pd", "1b", 0, 0, 0.5], ["Pt", "1c", 0.5, 0.5, 0], ["Pt", "1d", 0.5, 0.5, 0.5], ["Pt", "2h", 0.5, 0.5, 0.2488], ["Pt", "4i", 0, 0.5, 0.1245], ["Pt", "4i", 0, 0.5, 0.3723]], "relaxed_in": "r²SCAN", "starting_structure": "a calculated one from the Alexandria database"}, "ground_state": {"method": "r²SCAN", "program": "dft", "energy_above_hull_meV_per_atom": 0, "magnetic_order": "antiferromagnetic"}, "notes_on_the_results": {"notes": ["With 2% less and more volume (steps of 0.02 in ln V), and the shape and atoms relaxed, in the same magnetic order, the pressure changes by +4.88 and −4.38 GPa, which is a bulk modulus of 231 GPa. Each 1% of volume changes a by 0.33% and c by 0.34%.", "The integral of the spin density's size, which is 0.97 μB per atom, changes by −0.93% when squeezed and by +0.94% when stretched, so d ln m/d ln V is 0.47."]}, "run_times": {"this_property": ["r²SCAN relaxation in a fixed cell, 7 runs (32 atoms, 196 k-points, spin-polarised): from 47 s (1 step) to 2.8 min (2 steps) on 16 vCPUs, summing to 11 min."]}}